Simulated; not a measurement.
{"formula": "Ba2ZrO3", "space_group": "Immm", "property": "band gap", "method": {"name": "HSE06, without phonons or spin–orbit coupling", "program": "dft", "known_error": "In our tests HSE06 closed several narrow gaps, of up to 0.3 eV, and an optical one of 0.75 eV. A zero can also be false where the real crystal has a lower symmetry."}, "notes": ["The calculation keeps the crystal's symmetry, so it could miss a gap that needs orbitals or charges to order, or atoms to pair."], "caution": "The crystal's structure or ground state is in some doubt; see the notes after the results.", "structure": {"cell": {"a": 3.949, "b": 4.24, "c": 13.744}, "sites": [["Ba", "4i", 0, 0, 0.3508], ["Zr", "2a", 0, 0, 0], ["O", "2d", 0.5, 0, 0.5], ["O", "4i", 0, 0, 0.1518]], "relaxed_in": "r²SCAN", "starting_structure": "a calculated one from the Alexandria database"}, "values": {"band_gap_eV": 0.0}, "ground_state": {"method": "r²SCAN", "program": "dft", "energy_above_hull_meV_per_atom": 121, "band_gap_eV": 0.0, "magnetic_order": "none"}, "notes_on_the_results": {"notes": ["The bands touch, cross or nearly do, so any gap is under 0.05 eV.", "The band edges aren't followed once the gap has closed, so how far the bands overlap or have crossed is unknown.", "The remaining notes are on the crystal's structure and ground state.", "The ground state's bands, in r²SCAN, touch or overlap only slightly, and that functional can close a real gap."]}, "run_times": {"this_property": ["HSE06 single point with band energies (6 atoms, 147 k-points, bands at 8 k-points): 19 s on 16 vCPUs (AMD EPYC)."]}}